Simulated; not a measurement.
{"formula": "KTaO3", "space_group": "Pm-3m", "property": "large polarons", "method": {"name": "r²SCAN, by Fröhlich's model and Feynman's solution of it, from the band masses, the Born charges and the vibrations at Γ", "program": "dft", "known_error": "In our tests on six simple semiconductors and halides, the electrons' coupling lay within 20% of the value that follows from measurements in five (listed by Devreese, arXiv:cond-mat/0004497) and was half of it in CuCl (whose measured phonon we took from memory), and holes, edges of d or f bands and compounds of Pb, Bi or Po weren't tested."}, "notes": ["Spin–orbit coupling is left out. Where an edge is made of the levels of Ta, other than s levels, it can change that carrier's mass severalfold, and the other values change with the mass.", "Masses are in electron masses, at the polar phonons' energy from each band edge, and α is the Fröhlich coupling. The model leaves out short-range forces, which can trap a carrier whatever its α.", "The remaining notes are on the crystal's structure and ground state.", "The gap in r²SCAN is typically 20 to 30% too narrow, by our tests.", "With spin–orbit coupling a gap in r²SCAN is usually too narrow, so it needn't be nearer the real one than the gap without."], "caution": "Some of these results are doubtful; see the notes after them.", "structure": {"cell": {"a": 3.99}, "sites": [["K", "1a", 0, 0, 0], ["Ta", "1b", 0.5, 0.5, 0.5], ["O", "3c", 0, 0.5, 0.5]], "relaxed_in": "r²SCAN", "starting_structure": "a measured one from the Crystallography Open Database"}, "values": {"electron_frohlich_coupling": null, "electron_polaron_binding_meV": null, "electron_polaron_mass_m_e": null, "hole_frohlich_coupling": null, "hole_polaron_binding_meV": null, "hole_polaron_mass_m_e": null, "mean_longitudinal_polar_phonon_meV": null}, "ground_state": {"method": "r²SCAN", "program": "dft", "energy_above_hull_meV_per_atom": 0, "magnetic_order": "none"}, "notes_on_the_results": {"notes": ["A vibration at Γ is too near zero to tell whether the crystal would distort. It lies at 20i cm⁻¹, and its kinetic energy is 70% O and 27% Ta.", "ε∞ is 4.91. What follows is for the undistorted crystal, and leaves out any vibration that stays imaginary with the long wave's own field. By the others, 1/ε∞ − 1/ε₀, as a mean over directions, is 0.204. The longitudinal polar modes that screen most lie between 52 and 99 meV. Of all this, only ε∞ counts as a value.", "Electrons, at Γ: the conductivity mass is 0.45, and α uses ⟨√m⟩² = 0.55, over 3 bands. Summed over the polar modes, α is 1.96, and with a mean phonon of 84 meV the length √(ħ/2mω) is 9.1 Å. The polaron is bound by 168 meV, and its mass is 0.69. With the band's anisotropy, the coupling is taken to add to the polaron's mass as α = 2.18 would in a round band. The bands' mixing, which is left out, would make the polaron heavier. By direction and band, the masses run from about 0.29 to 4.3 or more, so one mass stands for them only roughly. None of these numbers for the electrons counts as a value, since the crystal may distort.", "Holes, at R: the conductivity mass is 2.0, and α uses ⟨√m⟩² = 2.1, over 3 bands. Summed over the polar modes, α is 3.83, and with a mean phonon of 84 meV the length √(ħ/2mω) is 4.6 Å. The polaron is bound by 338 meV, and its mass is 5.3. The bands' mixing, which is left out, would make the polaron heavier. By direction and band, the masses run from about 1.0 to 18 or more, so one mass stands for them only roughly. So heavy a carrier, with so short a length, may really be a small polaron, which this model doesn't describe. At 0.79 Å⁻¹ from this edge the band is still within 0.04 eV of it, where even the heaviest fitted mass would put it 0.13 eV away. So the band is flatter along that way than the model takes it to be, or has another valley there, and these carriers' values are rough. None of these numbers for the holes counts as a value, since the crystal may distort.", "The remaining notes are on the crystal's structure and ground state.", "Learned potentials relaxed some other structures of this formula and put them higher, and DFT didn't calculate them, so one may still be lower."]}, "run_times": {"this_property": ["r²SCAN DFPT Γ-point phonons, permittivity and Born charges with their ground state (5 atoms, 128 k-points, further k-points of its own for the field's response): 32 s on 4 vCPUs (Intel Xeon Platinum 8259CL).", "r²SCAN DFPT Γ-point phonons with their ground state (5 atoms, 9×9×9 k-mesh): 52 s on 4 vCPUs (AMD EPYC 7R43).", "r²SCAN single point with band energies, 2 runs (5 atoms, 128 k-points, bands at 49 k-points): 3 to 5 s each on 4 vCPUs (AMD EPYC).", "Together these used 6.1 vCPU-minutes."]}}